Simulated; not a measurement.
{"formula": "KSb", "space_group": "P2_1/c", "property": "the gap in a hybrid whose exact exchange follows the crystal's screening at every distance", "method": {"name": "a range-separated dielectric-dependent hybrid, starting from the crystal as relaxed in r²SCAN+rVV10", "program": "dft", "run_in": "DD-RSH-CAM with spin–orbit coupling", "in_general": "DD-RSH-CAM (Chen et al., 2018, Phys. Rev. Materials 2, 073803) has full exact exchange at short range, and at long range a share 1/ε∞, by r²SCAN. Elements beyond Ni bring spin–orbit coupling, except beside some lanthanides. Zero-point motion is omitted. On 37 semiconductors without O or Cu, at measured cells, its mean error was 0.16 eV, and plain HSE06's 0.22. Many oxides' gaps are 0.5 to 1 eV too wide. The DFT code gives the permittivity, the screening and the levels. Our own scripts fit the range, and find the band edges, taking levels between the k-mesh's points from a like hybrid of shorter range."}, "caution": "Some of these results are doubtful; see the notes after them.", "structure": {"cell": {"a": 7.149, "b": 6.932, "c": 13.352, "beta": 115.02}, "sites": [["K", "4e", 0.2205, 0.0992, 0.3313], ["K", "4e", 0.2403, 0.6675, 0.5325], ["Sb", "4e", 0.3175, 0.1677, 0.6217], ["Sb", "4e", 0.3207, 0.5995, 0.2869]], "relaxed_in": "r²SCAN+rVV10", "starting_structure": "a measured one from the Crystallography Open Database"}, "values": {"band_gap_by_DD-RSH-CAM_in_eV": 1.44, "excess_of_the_least_direct_gap_over_the_band_gap_by_DD-RSH-CAM_in_eV": 0.02, "electronic_permittivity_by_r²SCAN": 7.24, "inverse_range_of_the_screening_in_Å⁻¹": 1.06}, "notes_on_the_results": {"notes": ["The DFT code calculated the crystal as relaxed in r²SCAN+rVV10, with no atom moved, and made its orbitals self-consistent in the dielectric-dependent hybrid DD-RSH-CAM. Here its share of exact exchange falls from 100% at short range to 13.8% at long range, and the rest is PBE's. The share is half way down when two electrons are 0.45 Å apart.", "The share at long range is the inverse of the electronic permittivity, which by perturbation theory in r²SCAN is 7.24, the mean of the principal values 5.78, 6.34 and 9.59. One share is a rough description of screening that differs so much by direction.", "The inverse range, μ = 1.06 Å⁻¹, is fitted to the screening, as calculated at 1360 wavevectors in the random-phase approximation on r²SCAN's bands.", "Band gap in DD-RSH-CAM, with spin–orbit coupling: 1.44 eV, indirect, from a point near k = (0.12, 0, 0.25) to a point near k = (0.25, 0, −0.06). At their nearest, the two edges' k-points lie 0.15 Å⁻¹ apart. The least direct gap is 1.45 eV, at a point near k = (0.23, 0, −0.01). Without the coupling the band gap is 1.48 eV. The change that the coupling makes was found on a coarser k-mesh. Here k is in the reciprocal axes of the conventional cell."]}, "run_times": {"this_calculation": ["r²SCAN DFPT permittivity and Born charges with their ground state (16 atoms, 48 k-points, further k-points of its own for the field's response): 3.3 min on 16 vCPUs (Intel Xeon).", "RPA@r²SCAN dielectric matrix at one q-point with its ground state (16 atoms, 2 k-points, 2,501 empty bands, 100 eV screening cutoff): 2.1 min on 16 vCPUs (AMD EPYC).", "DD-RSH-CAM single point (16 atoms, 24 k-points): 1.7 min on 32 vCPUs (AMD EPYC).", "DD-RSH-CAM single point (16 atoms, 8 k-points): 60 s on 16 vCPUs (AMD EPYC).", "DD-RSH-CAM's screened stand-in single point with band energies (16 atoms, 24 k-points, bands at 6 k-points): 2.5 min on 32 vCPUs (AMD EPYC).", "DD-RSH-CAM's screened stand-in single point with band energies (16 atoms, 8 k-points, bands at 7 k-points): 4.2 min on 16 vCPUs (Intel Xeon).", "r²SCAN+SOC single point with band energies (16 atoms, 24 k-points, with a search for the band edges over many further k-points): 17 s on 16 vCPUs (AMD EPYC).", "DD-RSH-CAM+SOC single point (16 atoms, 8 k-points): 12 min on 16 vCPUs (AMD EPYC).", "DD-RSH-CAM's screened stand-in+SOC single point with band energies (16 atoms, 8 k-points, bands at 4 k-points): 26 min on 32 vCPUs (AMD EPYC).", "Together these used 22 vCPU-hours."]}}